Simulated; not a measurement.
{"formula": "SrV(PO4)2", "space_group": "C2/m", "property": "electric field gradients and quadrupole couplings", "method": {"name": "r²SCAN+U (U = 1 eV on V)", "program": "dft", "known_error": "In our tests on 74 crystals, none a known magnet or with a U, 83 quadrupole couplings lay typically 10% from the measured ones, but small ones can be far off, and in four salts with nearly degenerate d orbitals Fe's Mössbauer splittings were mostly 1.6 to 3 times too large."}, "notes": ["The gradients are for atoms at rest. Vzz is the tensor's principal value of largest size. A coupling is the size of eQVzz/h, for the isotope's tabulated quadrupole moment Q (Stone, IAEA, INDC(NDS)-0833, 2021). A site's number counts its element's sites in the structure's order.", "The gradients are those of the magnetic state, whose order, uneven filling of the orbitals or slight distortion can give a site a gradient or an asymmetry that the structure's symmetry forbids. Where it makes a site's atoms differ, the largest is given. An NQR line leaves out the hyperfine field of that order, which would split it.", "The remaining notes are on the crystal's structure and ground state.", "r²SCAN+U can choose the wrong magnetic order, or give one to a crystal that really has none.", "A U can give moments to a compound with one d electron that really has none, as it does the metal SrVO₃, and VO₂, whose ions really pair."], "caution": "Some of these results are doubtful; see the notes after them.", "structure": {"cell": {"a": 7.96, "b": 5.2, "c": 7.368, "beta": 94.61}, "sites": [["Sr", "2a", 0, 0, 0], ["V", "2c", 0, 0, 0.5], ["P", "4i", 0.3688, 0, 0.7158], ["O", "4i", 0.2277, 0, 0.5579], ["O", "4i", 0.3055, 0, 0.903], ["O", "8j", 0.0242, 0.2558, 0.3071]], "relaxed_in": "r²SCAN+U (U = 1 eV on V)", "starting_structure": "a calculated one from the Open Quantum Materials Database"}, "values": {"sites": {"Sr": {"Vzz_1e21_V_per_m2": -7.63, "asymmetry": 0.33, "isotope": "87Sr", "quadrupole_coupling_size_MHz": 56.2, "highest_NQR_line_MHz": 9.29}, "V": {"Vzz_1e21_V_per_m2": -5.55, "asymmetry": 0.97, "isotope": "51V", "quadrupole_coupling_size_MHz": 6.98, "highest_NQR_line_MHz": 1.34}, "P": {"Vzz_1e21_V_per_m2": -2.92, "asymmetry": 0.73}, "O1": {"Vzz_1e21_V_per_m2": 9.09, "asymmetry": 0.04, "isotope": "17O", "quadrupole_coupling_size_MHz": 5.63, "highest_NQR_line_MHz": 1.69}, "O2": {"Vzz_1e21_V_per_m2": 7.6, "asymmetry": 0.14, "isotope": "17O", "quadrupole_coupling_size_MHz": 4.71, "highest_NQR_line_MHz": 1.41}, "O3": {"Vzz_1e21_V_per_m2": 9.24, "asymmetry": 0.27, "isotope": "17O", "quadrupole_coupling_size_MHz": 5.72, "highest_NQR_line_MHz": 1.69}}}, "ground_state": {"method": "r²SCAN+U", "program": "dft", "energy_above_hull_meV_per_atom": 0, "magnetic_order": "antiferromagnetic"}, "notes_on_the_results": {"notes": ["By Löwdin's projections, V's d orbitals hold 3.06 electrons, and dxy + dx²−y² − (dxz + dyz)/2 − dz² is −0.27, with z along the axis of Vzz. These counts move charge from anions to cations, so they compare only between sites with like neighbours, and to about 0.03 electron. A positive imbalance makes Vzz more positive, but uneven p orbitals, which aren't counted, often outweigh it.", "Where the asymmetry is near 1, Vzz's sign and axis say little.", "The remaining notes are on the crystal's structure and ground state.", "The electrons with a U may settle in several states, and this is the lowest that a search found in this cell."]}, "run_times": {"this_property": ["r²SCAN+U single point with electric field gradients (24 atoms, 128 k-points, spin-polarised): 27 s on 16 vCPUs (AMD EPYC).", "r²SCAN+U single point (24 atoms, 128 k-points, spin-polarised): 41 s on 16 vCPUs (AMD EPYC).", "Together these used 18 vCPU-minutes."]}}